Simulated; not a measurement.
{"formula": "BaPdV2O8", "space_group": "P-3", "property": "relaxed structure and formation energy", "method": {"name": "r²SCAN", "program": "dft", "known_error": "On oxides and halides in our tests, it missed measured formation enthalpies by 0.07 eV per atom and volumes by 1% on average. Its competing phases and elements may have used one too. Put on one zero, their energies agreed within 0.13 meV per atom in nine of ten, but about one magnetic run in fifty ended in another state."}, "notes": ["A learned potential took the relaxation's first steps, and DFT finished it. No distortion of lower symmetry was looked for, except any that an order of spins or orbitals brings, so the crystal may be unstable against one.", "The hull is built from a list of measured and predicted phases of these elements, in the same method. Most of those were relaxed by a learned potential and then loosely by DFT, which in a few left the potential's cell as it was.", "In our tests the cohesive energies of 22 transition metals missed by 0.4 eV per atom on average, and a compound carries its elements' errors in proportion.", "A label such as O1 counts that element's sites, in the structure's order.", "The formation energy is relative to bcc Ba, fcc Pd (ferromagnetic in r²SCAN, unlike the real metal; the moments lower that metal by about 10 meV per Pd atom), bcc V and O₂ molecules.", "Our list of phases has no other structure of this formula, so none was compared.", "In our tests on thirteen oxides of pentavalent V, the gap in r²SCAN was from 13% narrower than the measured one to 30% wider, and more often wider."], "structure": {"cell": {"a": 5.148, "c": 7.414}, "sites": [["Ba", "1a", 0, 0, 0], ["Pd", "1b", 0, 0, 0.5], ["V", "2d", "1/3", "2/3", 0.2785], ["O", "2d", "1/3", "2/3", 0.0553], ["O", "6g", 0.0368, 0.3176, 0.3366]], "relaxed_in": "r²SCAN", "before_relaxation": {"source": "a calculated one from the Alexandria database", "space_group": "P-3", "cell": {"a": 5.261, "c": 7.539}, "sites": [["Ba", "1a", 0, 0, 0], ["Pd", "1b", 0, 0, 0.5], ["V", "2d", "1/3", "2/3", 0.2793], ["O", "2d", "1/3", "2/3", 0.0552], ["O", "6g", 0.0397, 0.3162, 0.3356]]}}, "values": {"formation_energy_eV_per_atom": -2.221, "energy_above_hull_meV_per_atom": 23, "cohesive_energy_eV_per_atom": 5.41, "band_gap_eV": 2.1, "gap_is_direct": false, "least_direct_gap_eV": 2.2, "density_g_per_cm3": 4.62, "volume_Å3_per_atom": 14.18, "magnetic_order": "none", "dimensions_of_bonding": 3, "is_polar": false, "nearest_neighbours_Å": {"V–O": 1.65, "Pd–O": 1.97, "Ba–O": 2.94}, "neighbours": {"Ba": "12 O (6 at 2.94 and 6 at 3.00 Å) [distorted BaO₁₂ cuboctahedron]", "Pd": "6 O at 1.97 Å [PdO₆ octahedron, angles 86 to 94°]", "V": "4 O (1 at 1.65 and 3 at 1.73 Å) [VO₄ tetrahedron, angles 104 to 114°]", "O1": "1 V at 1.65 Å and 3 Ba at 3.00 Å", "O2": "1 V at 1.73 Å, 1 Pd at 1.97 Å (V–O–Pd 133°) and 1 Ba at 2.94 Å"}, "shortest_distances_of_other_pairs_Å": {"Pd–V": 3.4, "Ba–V": 3.62, "Ba–Pd": 3.71}, "lowest_mixture_of_other_formulas": [{"formula": "BaV2O6", "space_group": "C222", "share_of_atoms": 0.75, "formation_energy_eV_per_atom": -2.843, "structure_is_from": "the Materials Project"}, {"formula": "PdO2", "space_group": "Pnnm", "share_of_atoms": 0.25, "formation_energy_eV_per_atom": -0.449, "structure_is_by_analogy": true}], "energy_above_that_mixture_meV_per_atom": 23}, "notes_on_the_results": {"notes": ["Through its 12 O, Ba shares faces with 2 Pd, and edges with 6 Ba and 6 V. Through its 6 O, Pd shares faces with 2 Ba, and corners with 6 V. Through its 4 O, V shares edges with 3 Ba, and corners with 3 Pd.", "No moments survive from a start with parallel spins.", "The band gap is indirect, from a point near k = (0.66, −0.34, 0.42) to a point near k = (0.32, −0.13, 0.24). The least direct gap lies at a point near k = (0.43, −0.24, 0.35). Here k is in the reciprocal axes of the conventional cell."]}, "run_times": {"relaxation_and_ground_state": ["The learned potential PET-OMat, first guess at the structure, which DFT may not use (12 atoms): 12 s on 4 vCPUs (AMD EPYC).", "r²SCAN single point, 2 runs (12 atoms): 10 s (48 k-points, spin-polarised) and 10 s (245 k-points) on 4 vCPUs (AMD EPYC).", "r²SCAN relaxation (12 atoms, 48 k-points, 8 steps): 13 s on 4 vCPUs (AMD EPYC).", "r²SCAN single point with band energies, 3 runs (12 atoms, 75 k-points): from 12 s (bands at 70 k-points) to 13 s (bands at 63 k-points) on 4 vCPUs (AMD EPYC), summing to 38 s.", "Together these used 5.5 vCPU-minutes."]}}